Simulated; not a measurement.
{"formula": "K4OF2", "space_group": "Pbam", "property": "orbital make-up of the electronic states", "method": {"name": "r²SCAN, with Löwdin's projections of the states", "program": "our DFT code", "known_error": "In our tests on 61 crystals, our DFT code and VASP agreed within 0.05 eV on a centre and 1 point on a share nine times in ten, but another choice of orbitals often changes a share by 10 to 60% of itself, and typically moves a centre by 0.1 eV, or by 0.3 for an early metal's d and 0.7 for a metal's p."}, "notes": ["Our DFT code projects the states on free atoms' orbitals, made orthogonal by Löwdin's method, and our own script averages over energy, so counts and shares are approximate.", "A shell's centre is the mean energy of the middle 80% of its filled states, over all its element's atoms, and its marks are the means around their 10% and 90% points. Its count includes its share of the bonds, so a formally empty shell has one too.", "What a shell has below the lowest energy that is counted, as in the 2s bands of N, O and F, is left out, so its count can be short.", "Energies are from the valence-band top, and states are counted down to −12 eV, or −17 for K 3p. A shell may have gaps between its marks, so its centre is a mean and needn't be a level. Weight in a distant band can pull a mark far out, and the centre too.", "The shares of the highest filled and the lowest empty state are means over any states that are degenerate with them. Those within 0.3 eV can differ, since a flatter band nearby can outweigh that state.", "The remaining notes are on the crystal's structure and ground state.", "The gap in r²SCAN is typically 20 to 30% too narrow, by our tests."], "caution": "Some of these results are doubtful; see the notes after them.", "structure": {"cell": {"a": 6.599, "b": 11.005, "c": 3.982}, "sites": [["K", "4g", 0.1516, 0.2119, 0], ["K", "4h", 0.2416, 0.9606, 0.5], ["O", "2a", 0, 0, 0], ["F", "4h", 0.0728, 0.685, 0.5]], "relaxed_in": "r²SCAN", "starting_structure": "a calculated one from the Alexandria database"}, "values": {"filled_shells": {"K 3p": {"electrons_per_atom": 6.0, "centre_eV": -13.49, "lower_mark_eV": -13.9, "upper_mark_eV": -13.1}, "O 2p": {"electrons_per_atom": 5.4, "centre_eV": -0.17, "lower_mark_eV": -0.4, "upper_mark_eV": 0.0}, "F 2p": {"electrons_per_atom": 5.8, "centre_eV": -4.21, "lower_mark_eV": -4.4, "upper_mark_eV": -4.1}}, "shares_within_0.3_eV_of_the_valence_band_top_percent": {"O 2p": 91, "the rest": 9}, "shares_within_0.3_eV_of_the_conduction_band_bottom_percent": {"O 2p": 2, "F 2p": 1, "the rest": 97}, "shares_of_the_highest_filled_state_percent": {"O 2p": 94, "the rest": 6}, "shares_of_the_lowest_empty_state_percent": {"the rest": 100}}, "ground_state": {"method": "r²SCAN", "program": "our DFT code", "energy_above_hull_meV_per_atom": 32, "magnetic_order": "none"}, "notes_on_the_results": {"notes": ["The highest energy at which K 3p holds most of the states is −12.77 eV, and the next band begins 8.20 eV above that.", "The rest of the states lies in shells that aren't named, such as most elements' outer s, or in no orbital, as between the atoms. At the conduction-band bottom it is so large that the named shells are a poor description. Most metals' empty p shells aren't projected on, so their neighbours' counts and shares take in part of that weight."]}, "run_times": {"this_property": ["Our DFT code, r²SCAN single point with density of states (14 atoms, 84 k-points, 630-point k-mesh for the density of states): 30 s on 16 vCPUs (Intel Xeon)."]}}